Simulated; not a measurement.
{"formula": "ZrTaFe2", "space_group": "Fm-3m", "property": "altermagnetism and spin splitting", "method": {"name": "r²SCAN", "program": "dft", "known_error": "Its classing of a given order agreed with a second analysis for all 137 antiferromagnets in our tests, so it is as sure as the calculated order and structure."}, "notes": ["The values leave out spin–orbit coupling.", "The remaining notes are on the crystal's structure and ground state.", "r²SCAN puts the magnetic metals Cr, Fe and Co too low in energy beside many of their compounds, so one that has been made can seem unstable, most of all where that element is among its competing phases.", "r²SCAN can give a metal moments that are too large, or that the real one lacks, and can choose the wrong order."], "caution": "The crystal's structure or ground state is in some doubt; see the notes after the results.", "structure": {"cell": {"a": 6.239}, "sites": [["Zr", "4a", 0, 0, 0], ["Ta", "4b", 0.5, 0.5, 0.5], ["Fe", "8c", 0.25, 0.25, 0.25]], "relaxed_in": "r²SCAN", "starting_structure": "a calculated one from the Alexandria database"}, "values": {"is_altermagnet": false, "largest_spin_moment_within_a_sphere_μB": 1.56}, "ground_state": {"method": "r²SCAN", "program": "dft", "energy_above_hull_meV_per_atom": 137, "magnetic_order": "antiferromagnetic"}, "notes_on_the_results": {"notes": ["In the calculated order, spins are opposed in 1/3 of the Fe–Fe pairs at 3.12 Å and in 2/3 at 4.41 Å. The real crystal's pattern can be another.", "It isn't an altermagnet, since a translation takes one spin's atoms to the other's, which makes the two spins' bands the same at every k-point. None of the orders that were searched is one.", "The remaining notes are on the crystal's structure and ground state.", "In its magnetic order, a distortion strains the crystal by up to 1.5%, which is averaged out in the structure that is given."]}}